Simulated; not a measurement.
{"title": "SiH₂(g) → SiH₂*, at two neighbouring rebonded atoms at a step's foot (bare Si and bare Si) on Si(001)-2×1 with rebonded SB steps", "sort": "addition to dangling bonds", "process": "epitaxy on Si from the vapour, or its doping, pretreatment or contamination", "equation": "SiH₂(g) → SiH₂*", "surface": "Si(001)-2×1 with rebonded SB steps: a strip of the top layer, three dimers long, that repeats every eight surface spacings. The steps cross its dimer rows, and the lower terrace's first atoms are bonded to their edges. It is clean. The site is two neighbouring rebonded atoms at a step's foot (Si and Si), which are bare. In the equation, * marks a group on the surface.", "molecules": ["silylene"], "series": [{"series": "addition to dangling bonds, as the face changes (reaction: SiH₂(g) → SiH₂*; crystal: Si; cover of the other sites: none)", "what_changes": "the face", "here": "(001)-2×1 with rebonded SB steps, at two neighbouring rebonded atoms at a step's foot (bare Si and bare Si)"}, {"series": "addition to dangling bonds, as the reaction changes (crystal: Si; face: (001)-2×1 with rebonded SB steps; cover of the other sites: none; at two neighbouring rebonded atoms at a step's foot (bare Si and bare Si))", "what_changes": "the reaction", "here": "SiH₂(g) → SiH₂*"}, {"series": "addition to dangling bonds, as the cover of the other sites changes (reaction: SiH₂(g) → SiH₂*; crystal: Si; face: (001)-2×1 with rebonded SB steps; at two neighbouring rebonded atoms at a step's foot (bare Si and bare Si))", "what_changes": "the cover of the other sites", "here": "none"}, {"series": "addition to dangling bonds, as the site changes (reaction: SiH₂(g) → SiH₂*; crystal: Si; face: (001)-2×1 with rebonded SB steps; cover of the other sites: none)", "what_changes": "the site", "here": "at two neighbouring rebonded atoms at a step's foot (bare Si and bare Si)"}], "method": {"slab": "The slab has 7 atomic layers, and was built at the bulk's r²SCAN+rVV10 lattice constants. Its lowest two layers are held, as is the underside's ending of H. The top's reconstruction and cover were chosen, and weren't tested against others. For this record DFT relaxed all but the 128 held atoms of the slab's 268 (Si₂₀₄H₆₄), in a periodic cell of 15.37 by 30.75 Å at 90° (4.73 nm²) that is 25 Å high.", "dft": "Plane-wave PAW DFT in our DFT code, with a cutoff of 510 eV (around which the plane waves fade out), the single k-point (0.25, 0.25), Gaussian smearing of 0.02 eV and a dipole correction. Each gas is one molecule in a box, at the same cutoff. Structures were converged on r²SCAN+rVV10's own forces, to 0.03 eV/Å unless a doubt says otherwise, by our optimiser, in which a learned potential only chooses the next point. Each energy is then a single point with a search for lower electronic states, magnetic ones included. The values in HSE06-D3(BJ), rev-vdW-DF2 and RPBE are such single points on r²SCAN+rVV10's structures, and not those methods' own minima or saddles. RPBE has no dispersion term, so can put a state that dispersion binds, as it does a large adsorbed molecule, far too high.", "search": "Paths were searched with the potential PET-MAD (PET-MAD-S 1.6, learned from r²SCAN without spin), with D3(BJ) added. From 1 choice of reacting atoms it relaxed 95 poses with the bonds half made, tried to climb from 3 of them to saddles, and drove the bonds from 10 other starts, and found 10 paths, repeats included. One of the lowest paths was then tried in DFT. A lower path, or another reaction altogether, may exist. Any barrier between the gas and the path's start wasn't searched for in DFT.", "zero_point_terms": "They are harmonic, from the vibrations of 10 atoms at and around the reacting bonds, with all the others held. Each is for r²SCAN+rVV10's own states, and needn't suit a method whose value is between others."}, "known_errors": ["This sort of step missed our check against measurements. Against the measured activation energy of acetylene's sticking on Si(001), with zero-point terms added and the lowest of our mechanisms, r²SCAN+rVV10 was 0.50 eV too low (311% of its size). On the same structures the error was 0.48 eV (302%) in HSE06-D3(BJ), 0.41 eV (255%) in rev-vdW-DF2, 0.01 eV (6%) in RPBE. An apparent activation energy of sticking is only a rough measure of the saddle's energy from the gas.", "In 94 random steps of this kind, a second search with two to four times the tries found a path more than 0.1 eV lower, or one with no barrier, in 6, where barriers averaged 1.0 eV. Six slower ones hadn't ended, and neither search can find a mechanism that wasn't among its routes.", "On our structures, mostly of non-metals, VASP's single points repeated 133 of r²SCAN+rVV10's barriers to 0.008 eV on average (1% of their mean size), and 159 reaction energies to 0.012 eV (1%). A finer k-mesh moved such values by under 0.01 eV on average (under 1%), and by 0.17 eV at most.", "Energies are electronic ones, extrapolated to no smearing, with no zero-point, thermal or entropy terms and no spin–orbit coupling. They hold for this slab and coverage, and the slab's size wasn't varied for this case."], "doubts": ["Some of these results are doubtful; see the notes after them."], "reacting_bonds": {"site_and_mechanism": "the Si atom bridges the two sites", "bonds_to_form": ["Si269–Si23", "Si269–Si24"]}, "outcome": "No barrier was found along this path. DFT followed it downhill to the reacted state. It starts 0.16 eV below the reactants apart, with the gas's nearest atom 4.4 Å from one of the surface's.", "values": [{"quantity": "barrier from the path's start to its end", "definition": "No saddle was found, in r²SCAN+rVV10. The other methods didn't test that.", "eV": {"r²SCAN+rVV10": 0.0}}, {"quantity": "reaction energy", "definition": "The energy of the path's end less that of the reactants apart. It's negative where the step releases energy. The product is the minimum in which this path ends, and may not be the lowest.", "eV": {"r²SCAN+rVV10": -4.04, "HSE06-D3(BJ)": -4.0, "rev-vdW-DF2": -3.58, "RPBE": -3.26}, "agreement": "The slab's 3 methods with dispersion agree on the sign, and span 0.46 eV, or 11% of r²SCAN+rVV10's value. RPBE, without dispersion, has the same sign as r²SCAN+rVV10.", "zero_point_term_to_add_eV": {"r²SCAN+rVV10": 0.17}}], "notes": ["HSE06-D3(BJ)'s values are less sure, since the program warned of the surface before the step and the path's end (dispersion reference change).", "In rev-vdW-DF2 the atoms' moments differ much from r²SCAN+rVV10's in the path's end.", "In RPBE the atoms' moments differ much from r²SCAN+rVV10's in the path's end."], "states": {"about": "All of these are r²SCAN+rVV10's, unless a key names another method. An atom's number is its place in the cell, and a bonded neighbour is any atom within about 1.3 times the sum of the covalent radii, which at a saddle can be a mere contact. Energies count from the surface before the step, with any arriving gas far away. Stiff vibrations are the harmonic ones above 1300 cm⁻¹, of the atoms around the reacting bonds alone. Bader's charges are left out where their basins were doubtful, and on a slab with covalent bonds between like atoms, where their signs can mislead. Löwdin's are on another scale, and are too positive by the electrons that their orbitals miss, as their mean shows. Atoms' moments are Hirshfeld's. A slab's gap and edges are those of the whole thin slab at its k-points, surface states and underside included, so they aren't the material's own. Those points omit Γ, so they can overstate even the slab's gap, and serve only to compare states. Where a molecule has no bound empty level, its LUMO is a state of its box. The dipole is the whole cell's, and is positive where its positive end is on top.", "in_order": [{"state": "the surface before the step", "is": "a minimum", "bonded_neighbours_Å": {"Si23": "Si54 2.35, Si55 2.35, Si27 2.47", "Si24": "Si55 2.41, Si56 2.42, Si28 2.52"}, "loewdin_charges_e": {"Si23": 0.2, "Si24": -0.1, "mean of all atoms": 0.04}, "gap_eV": {"r²SCAN+rVV10": 0.39, "HSE06-D3(BJ)": 0.65}, "band_edges_from_the_vacuum_eV": {"r²SCAN+rVV10": {"highest_filled": -5.05, "lowest_empty": -4.66}, "HSE06-D3(BJ)": {"highest_filled": -5.15, "lowest_empty": -4.49}}, "dipole_e_Å": -0.39}, {"state": "the arriving gas", "is": "a molecule of SiH₂", "stiff_vibrations_per_cm": [2040, 2044], "bonded_neighbours_Å": {"Si269": "H271 1.52, H270 1.52"}, "loewdin_charges_e": {"Si269": 0.29, "mean of all atoms": 0.05}, "homo_lumo_gap_eV": {"r²SCAN+rVV10": 2.58, "HSE06-D3(BJ)": 3.01}}, {"state": "the path's start", "is": "no minimum, but the point from which DFT's free relaxation began, as the potential's search placed it", "energy_eV": -0.16, "lengths_Å": {"Si269–Si23": 4.54, "Si269–Si24": 4.75}}, {"state": "the path's end", "is": "a minimum", "energy_eV": -4.04, "lengths_Å": {"Si269–Si23": 2.41, "Si269–Si24": 2.41}, "stiff_vibrations_per_cm": [2155, 2175], "bonded_neighbours_Å": {"Si23": "Si55 2.39, Si269 2.41, Si54 2.47, Si27 2.50", "Si24": "Si55 2.37, Si269 2.41, Si56 2.46, Si28 2.46", "Si269": "H271 1.49, H270 1.49, Si24 2.41, Si23 2.41"}, "loewdin_charges_e": {"Si23": 0.01, "Si24": 0.03, "Si269": 0.34, "mean of all atoms": 0.04}, "moments_muB": {"cell": 0.0, "Si21": -0.38, "Si22": 0.29, "Si1": 0.18, "Si7": 0.11}, "gap_eV": {"r²SCAN+rVV10": 0.36, "HSE06-D3(BJ)": 0.59}, "dipole_e_Å": -0.24}]}, "structures": {"about": "Positions in Å of the reacting groups and the atoms that hold them, with the vacuum along +z. The slab is periodic in its plane, so two bonded atoms may be printed a cell apart. The minima and saddles are r²SCAN+rVV10's.", "the path's start": "Si23 7.68 10.69 13.39; Si24 11.50 10.45 13.98; Si27 7.72 13.16 13.58; Si28 11.49 12.94 13.62; Si54 5.66 9.81 12.56; Si55 9.69 9.80 12.55; Si56 13.35 9.81 12.55; Si269 8.73 10.94 17.80; H270 9.92 10.04 18.04; H271 7.96 10.35 18.96", "the path's end": "Si23 7.87 10.58 13.73; Si24 11.29 10.54 13.73; Si27 7.78 13.07 13.56; Si28 11.44 12.99 13.56; Si54 5.78 9.82 12.65; Si55 9.59 9.85 12.24; Si56 13.35 9.79 12.63; Si269 9.57 9.86 15.28; H270 9.57 8.37 15.30; H271 9.60 10.35 16.69"}, "notes_on_the_results": {"doubts": ["Each slab's structure was made without spin, and wasn't made again where a single point found a lower state, to keep the steps buckled. ", "The single point of the arriving gas has a force of 0.24 eV/Å, where the run that made its structure had 0.01.", "The single point of the path's end has a force of 0.27 eV/Å, where the run that made its structure had 0.03. That run had no spin, and the single point has moments."]}, "run_times": ["relaxations with the learned potential PET-MAD and D3(BJ) (268 atoms): 100 s on 8 vCPUs (AMD EPYC).", "r²SCAN+rVV10 relaxation in our DFT code, with the learned potential PET-MAD choosing the steps, 3 runs (268 atoms): 208 to 571 s each on 16 vCPUs (AMD EPYC).", "a run of our DFT code that needed more memory, 7 runs (268 to 271 atoms): 148 to 535 s each on 16 vCPUs (AMD EPYC, Intel Xeon).", "r²SCAN+rVV10 single point in our DFT code, with a search for lower electronic states, 5 runs (268 to 271 atoms): 359 to 1,408 s each on 32 vCPUs (AMD EPYC).", "search for the step's paths with the learned potential PET-MAD and D3(BJ) (271 atoms): 1,741 s on 16 vCPUs (AMD EPYC).", "r²SCAN+rVV10 relaxation of a molecule in our DFT code, with the learned potential PET-MAD choosing the steps (3 atoms): 16 s on 8 vCPUs (AMD EPYC).", "r²SCAN+rVV10 single point of a molecule in our DFT code, with a search for lower electronic states (3 atoms): 55 s on 8 vCPUs (AMD EPYC).", "r²SCAN+rVV10 search for saddles and their ends in our DFT code, with the learned potential PET-MAD choosing the steps (271 atoms): 796 s on 16 vCPUs (AMD EPYC).", "rev-vdW-DF2 single point of a molecule in our DFT code, with a search for lower electronic states (3 atoms): 14 s on 8 vCPUs (AMD EPYC).", "RPBE single point of a molecule in our DFT code, with a search for lower electronic states (3 atoms): 8 s on 8 vCPUs (AMD EPYC).", "HSE06-D3(BJ) single point of a molecule in our DFT code, with a search for lower electronic states (3 atoms): 20 s on 8 vCPUs (AMD EPYC).", "rev-vdW-DF2 single point in our DFT code, with a search for lower electronic states, 2 runs (268 to 271 atoms): 178 to 898 s each on 32 vCPUs (AMD EPYC, Intel Xeon).", "RPBE single point in our DFT code, with a search for lower electronic states, 2 runs (268 to 271 atoms): 358 to 1,639 s each on 16 vCPUs (AMD EPYC, Intel Xeon).", "HSE06-D3(BJ) single point in our DFT code, with a search for lower electronic states (268 atoms): 55 s on one H200.", "HSE06-D3(BJ) single point in our DFT code, with a search for lower electronic states (271 atoms): 3,279 s on 32 vCPUs (Intel Xeon).", "r²SCAN+rVV10 force constants by finite differences in our DFT code, 2 runs (268 to 271 atoms): 1,181 to 2,910 s each on 16 vCPUs (AMD EPYC, Intel Xeon).", "r²SCAN+rVV10 force constants by finite differences in our DFT code (3 atoms): 43 s on 8 vCPUs (AMD EPYC)."]}